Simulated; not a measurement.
{"formula": "Mn3VSe8", "space_group": "R-3m", "property": "relaxed structure and formation energy", "method": {"name": "r²SCAN+rVV10", "program": "dft", "known_error": "On layered crystals in our tests, it missed measured formation enthalpies by 0.08 eV per atom and volumes by 1.9% on average. Its competing phases and elements may have used any of our builds. Put on one zero, their energies agreed within 0.13 meV per atom in nine of ten, but about one magnetic run in fifty ended in another state."}, "notes": ["A learned potential took the relaxation's first steps, and DFT finished it. No distortion of lower symmetry was looked for, except any that an order of spins or orbitals brings, so the crystal may be unstable against one.", "The hull is built from a list of measured and predicted phases of these elements, in the same method. Most of those were relaxed by a learned potential and then loosely by DFT, which in a few left the potential's cell as it was.", "In our tests the cohesive energies of 22 transition metals missed by 0.4 eV per atom on average, and a compound carries its elements' errors in proportion.", "The states at the Fermi level are averaged over about 0.1 eV.", "A label such as Se1 counts that element's sites, in the structure's order.", "The formation energy is relative to antiferromagnetic δ-Mn (lower in r²SCAN+rVV10 than its usual form), bcc V and trigonal Se.", "Our list of phases has no other structure of this formula, so none was compared.", "Without a U, r²SCAN+rVV10 can turn an insulating sulfide or selenide with moments into a metal, as r²SCAN did GaV₄S₈ in our tests, though most such metals had no gap in HSE06 either.", "r²SCAN+rVV10 can give a metal moments that are too large, or that the real one lacks, and can choose the wrong order."], "values": {"formation_energy_eV_per_atom": -0.714, "energy_above_hull_meV_per_atom": 14, "cohesive_energy_eV_per_atom": 3.79, "band_gap_eV": 0.0, "states_at_fermi_level_per_eV_per_atom": 0.29, "unenhanced_sommerfeld_coefficient_mJ_per_K2_per_mol_of_atoms": 0.67, "density_g_per_cm3": 5.47, "volume_Å3_per_atom": 21.43, "magnetic_order": "ferromagnetic", "kind_of_order_is_decided_in_this_method": true, "net_moment_μB_per_formula_unit": 10.08, "dimensions_of_bonding": 2, "is_polar": false, "nearest_neighbours_Å": {"Mn–Se": 2.48, "V–Se": 2.5}, "neighbours": {"Mn": "6 Se at 2.48 Å [MnSe₆ octahedron]", "V": "6 Se at 2.50 Å [VSe₆ octahedron]", "Se1": "3 Mn at 2.48 Å", "Se2": "2 Mn at 2.48 Å and 1 V at 2.50 Å"}, "shortest_distances_of_other_pairs_Å": {"Mn–Mn": 3.52, "Mn–V": 3.52}, "lowest_mixture_of_other_formulas": [{"formula": "MnSe2", "space_group": "P-3m1", "share_of_atoms": 0.75, "formation_energy_eV_per_atom": -0.685, "structure_is_by_analogy": true}, {"formula": "V5Se8", "space_group": "C2/m", "share_of_atoms": 0.187, "formation_energy_eV_per_atom": -0.987, "structure_is_from": "the Materials Project"}, {"formula": "V2Se9", "space_group": "C2/c", "share_of_atoms": 0.063, "formation_energy_eV_per_atom": -0.471, "structure_is_from": "the Materials Project"}], "energy_above_that_mixture_meV_per_atom": 14}, "structure": {"cell": {"a": 7.033, "c": 18.01}, "sites": [["Mn", "9d", 0.5, 0, 0.5], ["V", "3b", 0, 0, 0.5], ["Se", "6c", 0, 0, 0.2459], ["Se", "18h", 0.1658, 0.8342, 0.0868]], "relaxed_in": "r²SCAN+rVV10", "before_relaxation": {"source": "a calculated one from the Alexandria database", "space_group": "R-3m", "cell": {"a": 6.969, "c": 19.888}, "sites": [["Mn", "9d", 0.5, 0, 0.5], ["V", "3b", 0, 0, 0.5], ["Se", "6c", 0, 0, 0.2395], ["Se", "18h", 0.1651, 0.8349, 0.093]]}}, "notes_on_the_results": {"notes": ["Through its 6 Se, Mn shares edges with 4 Mn and 2 V. Through its 6 Se, V shares edges with 6 Mn.", "The strongest bonds, judged by their lengths, form layers, and the shortest contact between those is Se–Se at 3.72 Å.", "The MnSe₂ in the mixture lies 50 meV per atom below a measured form, which is in space group Pa-3 (COD 1010097)."]}, "run_times": {"relaxation_and_ground_state": ["The learned potential PET-OMat, first guess at the structure, which DFT may not use (12 atoms): 10 s on 4 vCPUs (AMD EPYC).", "r²SCAN+rVV10 single point (12 atoms, 50 k-points, spin-polarised): 14 s on 4 vCPUs (AMD EPYC).", "r²SCAN+rVV10 single point, 17 runs (spin-polarised, light settings): from 7 s (12 atoms, 196 k-points) to 47 s (48 atoms, 64 k-points) on 16 vCPUs (AMD EPYC), summing to 6.1 min.", "r²SCAN+rVV10 relaxation, 7 runs (spin-polarised): from 21 s (12 atoms, 162 k-points, 5 steps) to 65 s (12 atoms, 7×7×7 k-mesh, 4 steps) on 16 vCPUs (AMD EPYC), summing to 4.7 min.", "r²SCAN+rVV10 single point with band energies, 4 runs (12 atoms, 392 k-points, spin-polarised): from 14 s (bands at 6 k-points) to 24 s (bands at 111 k-points) on 16 vCPUs (AMD EPYC), summing to 76 s.", "Together these used 3.2 vCPU-hours."]}}